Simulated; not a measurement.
{"title": "La dissolved in IrO₂", "series": ["Guests in IrO₂, on the Ir site", "La in conducting borides, oxides and phosphides, on a metal's site"], "method": "Plane-wave PAW DFT in our DFT code, in a neutral periodic cell of the ideal crystal, of fixed size, at 0 K, with no zero-point energy or spin–orbit coupling. The learned potential PET-MAD-S 1.6 proposed starting structures, and gives none of the values. r²SCAN relaxed them with quicker settings: a 2×2×2 k-mesh, a smearing of 0.2 eV, coarser grids, larger cores for a host's late metals, and plane waves that fade out around 390 eV. r²SCAN's energies are single points at those structures, on a 5×5×5 mesh (interpolated from a coarser one) with that cutoff at 570 eV and a search for lower electronic and magnetic states, and are extrapolated from a smearing of 0.1 eV to none. PBEsol, RPBE and optB86b-vdW gave single points on the coarse mesh, with spin only where r²SCAN has moments and with those structures stretched to each one's own lattice, and take r²SCAN's correction for the mesh.", "definitions": "A solution energy is that of putting one guest atom in the crystal, and is positive where that costs energy. The guest comes from double hexagonal close-packed La. A removed host atom goes to a reservoir at either of two limits. Each is where the host meets that pure element (face-centred cubic Ir; O₂ gas) or, if that comes first, where the other element's vacancies cost nothing. Each method has its own limits, which are named as in r²SCAN. These are outer bounds, which ignore antisites, the host's other compounds and any that the guest would form. A relaxation volume is by how much the defect would swell the crystal at a fixed shape (which the bulk modulus also assumes), from the cell's pressure. The strain energy is roughly what that swelling would take off the solution energy, and hasn't been taken off. A route's highest saddle includes the making of any vacancy, and so is its activation energy in equilibrium, along its easiest direction. Routes and sites that aren't listed aren't compared, and may be lower.", "known_errors": "These solution energies haven't been checked against measurements. In compounds, activation energies were on average 51% off the measured ones, and 9 of 10 were too high. That misses our mark for the values. In tests, a final mesh 1.6 times as dense moved 9 solution energies by 0.03 eV on average (0.9% of their size, and 0.06 eV at most). Cells of twice the size moved 15 solution energies by 0.05 eV on average (1.4% of their size, and 0.19 eV at most). VASP in our DFT code's place moved 9 solution energies by 0.01 eV on average (0.3% of their size, and 0.03 eV at most).", "doubts": ["Some of these results are doubtful; see the notes after them."], "host": {"name": "IrO₂", "structure": "rutile", "space_group": "P4_2/mnm (136)", "r²SCAN lattice constants, Å": [4.488, 4.488, 3.161], "r²SCAN bulk modulus, GPa": 305, "supercell": "144 sites, at least 12.69 Å from their images", "formation energy, eV per atom": {"r²SCAN": -0.95, "PBEsol": -0.88, "RPBE": -0.61, "optB86b-vdW": -0.95}, "r²SCAN mean Bader charges, e": {"Ir": 1.86, "O": -0.93}, "r²SCAN chemical potentials, in eV from the pure elements'": {"Ir-rich": {"Ir": 0.0, "O": -1.43}, "O-rich": {"Ir": -2.86, "O": 0.0}}}, "sites": {"on the Ir site": {"solution energy, eV": {"against pure Ir": {"r²SCAN": -3.66, "PBEsol": -3.68, "RPBE": -4.11, "optB86b-vdW": -3.91}, "Ir-rich": {"r²SCAN": -3.66, "PBEsol": -3.68, "RPBE": -4.11, "optB86b-vdW": -3.91}, "O-rich": {"r²SCAN": -6.52, "PBEsol": -6.33, "RPBE": -5.94, "optB86b-vdW": -6.75}}, "agreement": "r²SCAN, PBEsol, RPBE and optB86b-vdW put its value against pure Ir from -4.11 to -3.66 eV, a spread of 12% of r²SCAN's value.", "in r²SCAN": {"guest's nearest atoms' distances, Å": {"O": [2.18, 2.2, 2.2, 2.24, 2.38, 2.38]}, "guest's Bader charge, e": 2.17, "guest's Bader volume, Å³": 16.0, "guest's moment, μB": 0.0, "relaxation volume, Å³": 15.5, "those distances in the perfect crystal, Å": {"O": [1.96, 1.96, 1.99, 1.99, 1.99, 1.99]}, "guest's distance from the site, Å": 0.37, "largest move of a host atom, Å": 0.42, "strain energy of the fixed cell, eV": 0.15, "atoms around the guest (x y z from it, Å)": "O -1.90 -1.07 0.00; O 0.87 -0.59 1.93; O 0.87 -0.59 -1.93; O 1.20 1.90 0.00; O -1.09 1.20 1.74; O -1.09 1.20 -1.74; O 1.15 -2.74 0.00; O 2.89 -1.07 0.00; Ir -0.21 0.32 3.26; Ir -0.21 0.32 -3.26; Ir 2.12 -2.00 1.64; Ir 2.12 -2.00 -1.65"}}}, "compared": {"Ir-rich": {"each route's highest saddle over the guest on its lowest site, eV": {"by Ir vacancies": {"r²SCAN": 7.39, "PBEsol": 6.46, "RPBE": 5.51, "optB86b-vdW": 6.41}}}, "O-rich": {"each route's highest saddle over the guest on its lowest site, or in a pair with a vacancy where that lies lower, eV": {"by Ir vacancies": {"r²SCAN": 4.81, "PBEsol": 4.7, "RPBE": 4.2, "optB86b-vdW": 4.54}}, "such a pair's depth under the lowest site, with its vacancy paid for and with no clusters, eV": {"on Ir sites": {"r²SCAN": 0.28, "PBEsol": 0.89, "RPBE": 0.51, "optB86b-vdW": 0.96}}}}, "notes_on_the_results": {"doubts": ["The route by Ir vacancies has doubts, which its own record lists."]}, "run_times": ["r²SCAN relaxation of the perfect supercell, in our DFT code (144 atoms): 59 s on 16 vCPUs (AMD EPYC).", "r²SCAN single points at the full cutoff, on the fine mesh with a search for lower electronic states, and on the coarse mesh, in our DFT code (144 atoms): 539 s on 32 vCPUs (AMD EPYC).", "single points in PBEsol, RPBE, optB86b-vdW, in our DFT code (144 atoms): 159 s on 8 vCPUs (AMD EPYC).", "relaxations of a reference crystal or molecule in each functional, in our DFT code, 8 runs (1 to 6 atoms): 8 to 107 s each on 8 vCPUs (AMD EPYC, Intel Xeon).", "a search for single sites' forms with the learned potential PET-MAD-S 1.6, which only proposes structures (144 atoms): 277 s on 4 vCPUs (AMD EPYC).", "r²SCAN relaxations of one site, in our DFT code (144 atoms): 258 s on 8 vCPUs (AMD EPYC 9755).", "r²SCAN single points at the full cutoff, on the fine mesh with a search for lower electronic states, and on the coarse mesh, in our DFT code (144 atoms): 52 s on one H100.", "single points in PBEsol, RPBE, optB86b-vdW, in our DFT code (144 atoms): 14 s on one H100."]}